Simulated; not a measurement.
{"formula": "BiCuS2", "space_group": "Pnma", "property": "Seebeck coefficient against doping and temperature", "of": {"carriers": "holes"}, "method": {"name": "Boltzmann equation at a constant relaxation time, on HSE06's bands with spin–orbit coupling, as our own script fitted them to its levels and r²SCAN's", "program": "The DFT code and BoltzTraP2 26.3.1", "known_error": "In our tests on 16 doped crystals with gaps under 1 eV in r²SCAN, it missed 66 measured coefficients by 20 μV/K in the median, and nine in ten by under 70."}, "notes": ["BoltzTraP2 interpolated the bands from 391 k-points that symmetry leaves distinct, and misses further points near the edges by about 3 meV.", "Each mass is that of one parabolic band with as many holes and the same conductivity or Seebeck coefficient. Those are of the holes alone, and count the undoped crystal's own among them.", "The values without an axis are for grains of all orientations side by side.", "While one sign of carrier conducts, the coefficient depends on how the relaxation time changes with energy, and not on its length. The second set of values has scattering in proportion to the density of states, which in doped crystals missed measurements by more, nearly always falling short, and sometimes had the wrong sign.", "Doping only moves the Fermi level in the static crystal's bands, which is crude at 10²¹ per cm³. Phonon drag and polarons are left out, and whether the crystal can be so doped or so heated isn't calculated.", "The remaining notes are on the crystal's structure and ground state.", "r²SCAN+rVV10 puts Cu's and Ag's filled d levels too high, so such a compound's gap is typically 0.6 to 1.1 eV too narrow, and can close.", "With spin–orbit coupling a gap in r²SCAN+rVV10 is usually too narrow, so it needn't be nearer the real one than the gap without."], "caution": "Some of these results are doubtful; see the notes after them.", "structure": {"cell": {"a": 6.18, "b": 3.891, "c": 14.362}, "sites": [["Bi", "4c", 0.2323, 0.25, 0.0623], ["Cu", "4c", 0.2443, 0.25, 0.8285], ["S", "4c", 0.1389, 0.25, 0.4011], ["S", "4c", 0.377, 0.25, 0.6804]], "relaxed_in": "r²SCAN+rVV10", "starting_structure": "a measured one from the Crystallography Open Database"}, "values": {"net_doping_per_cm3": [1e+18, 1e+19, 1e+20, 1e+21], "seebeck_coefficient_microvolt_per_K": {"300 K": [631, 433, 241, 76], "600 K": [716, 518, 321, 138], "900 K": [382, 560, 369, 180]}, "seebeck_coefficient_with_scattering_by_density_of_states_microvolt_per_K": {"300 K": [583, 387, 207, 62], "600 K": [680, 483, 288, 104], "900 K": [258, 516, 328, 136]}, "seebeck_coefficient_by_axis_microvolt_per_K": {"a": {"300 K": [621, 423, 230, 55], "600 K": [691, 493, 296, 111], "900 K": [219, 529, 342, 155]}, "b": {"300 K": [655, 457, 263, 91], "600 K": [739, 541, 343, 153], "900 K": [569, 582, 387, 192]}, "c": {"300 K": [604, 407, 218, 97], "600 K": [723, 526, 332, 164], "900 K": [337, 575, 386, 196]}}, "conductivity_over_relaxation_time_1e18_per_ohm_m_s": {"300 K": [0.015, 0.15, 1.4, 15], "600 K": [0.015, 0.15, 1.5, 15], "900 K": [0.023, 0.15, 1.5, 15]}, "conductivity_over_relaxation_time_by_axis_1e18_per_ohm_m_s": {"a": {"300 K": [0.023, 0.23, 2.2, 19], "600 K": [0.02, 0.2, 2.0, 17], "900 K": [0.031, 0.18, 1.8, 16]}, "b": {"300 K": [0.016, 0.16, 1.6, 21], "600 K": [0.019, 0.19, 1.9, 23], "900 K": [0.029, 0.21, 2.2, 23]}, "c": {"300 K": [0.0053, 0.053, 0.49, 4.3], "600 K": [0.0048, 0.048, 0.48, 5.2], "900 K": [0.0084, 0.052, 0.52, 5.6]}}, "undoped_seebeck_coefficient_microvolt_per_K": {"600 K": -386, "900 K": -226}, "undoped_seebeck_coefficient_with_scattering_by_density_of_states_microvolt_per_K": {"600 K": -596, "900 K": -309}, "undoped_seebeck_coefficient_by_axis_microvolt_per_K": {"a": {"600 K": -517, "900 K": -396}, "b": {"600 K": -51, "900 K": 85}, "c": {"600 K": -577, "900 K": -273}}, "undoped_conductivity_over_relaxation_time_1e18_per_ohm_m_s": {"600 K": 0.00032, "900 K": 0.02}, "undoped_conductivity_over_relaxation_time_by_axis_1e18_per_ohm_m_s": {"a": {"600 K": 0.00052, "900 K": 0.032}, "b": {"600 K": 0.00029, "900 K": 0.019}, "c": {"600 K": 0.00015, "900 K": 0.0081}}, "undoped_carriers_of_each_sign_per_cm3": {"600 K": 7100000000000000.0, "900 K": 4.8e+17}, "fermi_level_below_the_valence_band_top_eV": {"300 K": [-0.12, -0.06, 0.0, 0.12], "600 K": [-0.3, -0.18, -0.06, 0.11], "900 K": [-0.49, -0.32, -0.14, 0.08]}, "conductivity_mass_in_electron_masses": {"300 K": [1.9, 1.9, 1.9, 1.9], "600 K": [1.9, 1.9, 1.9, 1.9], "900 K": [1.9, 1.9, 1.9, 1.9]}, "seebeck_mass_in_electron_masses": {"300 K": [2.9, 2.9, 2.9, 2.6], "600 K": [2.8, 2.8, 2.8, 2.7], "900 K": [2.7, 2.7, 2.7, 2.7]}, "highest_power_factor_over_relaxation_time_1e10_W_per_m_K2_s": {"300 K": 10, "600 K": 29, "900 K": 48}, "doping_at_that_power_factor_per_cm3": {"300 K": 3e+20, "600 K": 1e+21, "900 K": 1e+21}, "seebeck_coefficient_at_that_power_factor_microvolt_per_K": {"300 K": 147, "600 K": 138, "900 K": 180}, "gap_of_these_bands_eV": 1.07}, "ground_state": {"method": "r²SCAN+rVV10", "program": "dft", "energy_above_hull_meV_per_atom": 0, "magnetic_order": "none"}, "notes_on_the_results": {"notes": ["The bands are r²SCAN's, corrected by a fit to HSE06's own levels at 50 k-points. Near the edges the fit misses a point that is left out of it by about 10 meV, on average.", "The bands have a gap of 1.07 eV, against a gap of 0.57 eV in r²SCAN with spin–orbit coupling.", "Within 0.3 eV of their top, the valence bands have maxima at the zone-boundary point k = (0, 0, 0.5) (one valley, shared by 2 bands) and at Γ (one valley, 0.25 eV lower). Here k is in the reciprocal axes of the conventional cell. Near the valence band's top the fit misses one of HSE06's own levels by 31 meV, so a valley there may be only the fit's, and the holes' masses and coefficients may be well off. Valleys with a barrier of under 15 meV between them count as one.", "The undoped crystal's own electrons and holes change the coefficient by 10 μV/K or more up to 10¹⁸ per cm³ at 900 K, and the second set's often at heavier doping and lower temperature too. Those values hang on the gap, and on giving electrons and holes the same relaxation time.", "The undoped values hang on the gap, and the coefficient above all on the assumption that electrons and holes have the same relaxation time. At 600 K they hold only for a perfect crystal, since a real one's defects can outnumber so few carriers. At 600 K the coefficient can be tens of μV/K off, since the sums count no state over 18 kT from the Fermi level. At 300 K the gap is too wide for the sums to give them.", "The highest power factor is sought among the dopings of 10¹⁷ to 10²¹ per cm³ that give the coefficient the carriers' own sign, and leave the Fermi level within 0.5 eV of the gap. At 600 and 900 K it is still rising at one of those limits."]}, "run_times": {"this_property": ["r²SCAN single point, 2 runs (16 atoms): 7 s (24 k-points) and 14 s (112 k-points) on 4 vCPUs (AMD EPYC).", "r²SCAN single point with band energies, 2 runs (16 atoms, 80 k-points): 9 s (bands at 52 k-points) and 12 s (bands at 103 k-points) on 16 vCPUs (AMD EPYC).", "r²SCAN single point with band energies (16 atoms, 80 k-points, bands at 22 k-points): 16 s on 4 vCPUs (AMD EPYC).", "r²SCAN+SOC single point with band energies, 9 runs (16 atoms, 48 k-points): from 21 s (bands at 8 k-points) to 62 s (bands at 72 k-points) on 16 vCPUs (AMD EPYC), summing to 6.9 min.", "Gaussian-process model of a hybrid's correction to the bands, 4 runs: 2 to 3 s each on 4 vCPUs (Intel Xeon), summing to 10 s.", "HSE06+SOC single point with band energies, 7 runs (16 atoms, 18 k-points, bands at 6 k-points, light settings): 2.0 to 2.4 min each on 32 vCPUs (AMD EPYC), summing to 15 min.", "BoltzTraP2, band interpolation and Boltzmann transport (16 atoms, 14 bands, 391 irreducible k-points): 3 s on 4 vCPUs (Intel Xeon).", "BoltzTraP2, band interpolation and search for valleys (16 atoms, 14 bands, 391 irreducible k-points): 2 s on 4 vCPUs (Intel Xeon).", "Together these used 10 vCPU-hours."]}}